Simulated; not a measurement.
{"formula": "ThCo2P2", "space_group": "P4/nmm", "property": "altermagnetism and spin splitting", "method": {"name": "r²SCAN", "program": "dft", "known_error": "Its classing of a given order agreed with a second analysis for all 137 antiferromagnets in our tests, so it is as sure as the calculated order and structure."}, "notes": ["These values belong to the calculated collinear order, which may well not be the real one, and another order would have others.", "The values leave out spin–orbit coupling.", "The remaining notes are on the crystal's structure and ground state.", "r²SCAN can give a metal moments that are too large, or that the real one lacks, and can choose the wrong order."], "caution": "The crystal's structure or ground state is in some doubt; see the notes after the results.", "values": {"is_altermagnet": false, "largest_spin_moment_within_a_sphere_μB": 0.91}, "structure": {"origin_choice": 2, "cell": {"a": 4.028, "c": 9.042}, "sites": [["Th", "2c", 0.25, 0.25, 0.2494], ["Co", "2a", 0.75, 0.25, 0], ["Co", "2c", 0.25, 0.25, 0.6084], ["P", "2b", 0.75, 0.25, 0.5], ["P", "2c", 0.25, 0.25, 0.8702]], "relaxed_in": "r²SCAN", "starting_structure": "a calculated one from the Materials Project"}, "ground_state": {"method": "r²SCAN", "program": "dft", "energy_above_hull_meV_per_atom": 0, "magnetic_order": "antiferromagnetic", "kind_of_order_is_decided_in_this_method": false}, "notes_on_the_results": {"notes": ["In the calculated order, spins are parallel out to 9.01 Å, and opposed in all of the Co1–Co1 pairs at 9.04 Å and in all at 9.48 Å. An element's sites are numbered as they come in the structure. The real crystal's pattern can be another.", "It isn't an altermagnet, since a translation takes one spin's atoms to the other's, which makes the two spins' bands the same at every k-point. None of the orders that were searched is one.", "The remaining notes are on the crystal's structure and ground state.", "Learned potentials relaxed some other structures of this formula and put them higher, and DFT didn't calculate them, so one may still be lower.", "The magnetic order is undecided, since the lowest states are too close to rank with confidence."]}}